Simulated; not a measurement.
{"formula": "Ba3CaRu2O9", "space_group": "P6_3/mmc", "property": "infrared spectrum", "method": {"name": "r²SCAN, from the harmonic vibrations at Γ and the Born charges, with those charges from Berry phases, and with the electronic permittivity in HSE06", "program": "dft", "known_error": "In our tests of r²SCAN on 200 measured infrared and Raman lines of 41 crystals, half of the frequencies were within 1.6% and nine in ten within 7%, soft ones worst, but no intensity was compared with a measurement; none of those tests was on a magnet."}, "notes": ["In our tests HSE06's electronic permittivity was 5% below the measured one in MnO, and 7 to 25% below PBEsol+U's in four oxides.", "By symmetry, the optical modes are 5A1g + 6E1g + 8E2g, seen in Raman spectra alone; 6A2u + 8E1u, seen in infrared spectra alone; and A1u + 2A2g + 6B1g + 2B1u + B2g + 6B2u + 7E2u, seen in neither.", "Only a few kinds of bond are examined in naming a mode's motion, so it may also stretch others.", "The lines are at their harmonic, transverse frequencies, and a negative one is imaginary. Stability away from Γ wasn't calculated. Intensities are areas, averaged over directions and for a mole of the formula as it's written. A relative one has the largest as 100, and is null where symmetry forbids the line. Brackets give the direction of the field that is absorbed. Only the main shares of the kinetic energy are given.", "The remaining notes are on the crystal's structure and ground state.", "r²SCAN can choose the wrong magnetic order, or give one to a crystal that really has none."], "caution": "Some of these results are doubtful; see the notes after them.", "values": {"infrared_active_lines": 14, "strongest_line_cm-1": 662, "its_intensity_km_per_mol": 4196, "total_intensity_km_per_mol": 13151, "highest_polar_longitudinal_frequency_cm-1": 779, "lines": [{"frequency_cm-1": -22, "symmetry": "A2g", "relative_intensity": null, "raman_active": false, "kinetic_energy": "O 100%", "motion": "turns Ru₂O₉ groups"}, {"frequency_cm-1": 34, "symmetry": "E1g", "relative_intensity": null, "raman_active": true, "kinetic_energy": "O 72%, Ru 19%", "motion": "turns Ru₂O₉ groups"}, {"frequency_cm-1": 46, "symmetry": "E2u", "relative_intensity": null, "raman_active": false, "kinetic_energy": "O 37%, Ba 36%, Ru 21%", "motion": "turns Ru₂O₉ groups"}, {"frequency_cm-1": 58, "symmetry": "B1g", "relative_intensity": null, "raman_active": false, "kinetic_energy": "Ba 98%"}, {"frequency_cm-1": 58, "symmetry": "E2g", "relative_intensity": null, "raman_active": true, "kinetic_energy": "Ba 73%"}, {"frequency_cm-1": 63, "symmetry": "A2u (∥ c)", "relative_intensity": 8, "raman_active": false, "kinetic_energy": "Ba 68%, O 15%"}, {"frequency_cm-1": 70, "symmetry": "A1g", "relative_intensity": null, "raman_active": true, "kinetic_energy": "Ba 99%"}, {"frequency_cm-1": 81, "symmetry": "B2u", "relative_intensity": null, "raman_active": false, "kinetic_energy": "Ba 98%"}, {"frequency_cm-1": 88, "symmetry": "B1u", "relative_intensity": null, "raman_active": false, "kinetic_energy": "O 100%", "motion": "turns Ru₂O₉ groups"}, {"frequency_cm-1": 92, "symmetry": "E1u (⊥ c)", "relative_intensity": 1, "raman_active": false, "kinetic_energy": "Ba 96%"}, {"frequency_cm-1": 93, "symmetry": "E1g", "relative_intensity": null, "raman_active": true, "kinetic_energy": "Ba 89%"}, {"frequency_cm-1": 94, "symmetry": "E2u", "relative_intensity": null, "raman_active": false, "kinetic_energy": "Ba 62%, O 29%"}, {"frequency_cm-1": 96, "symmetry": "B1g", "relative_intensity": null, "raman_active": false, "kinetic_energy": "Ba 100%"}, {"frequency_cm-1": 97, "symmetry": "A2u (∥ c)", "relative_intensity": 2, "raman_active": false, "kinetic_energy": "Ba 79%"}, {"frequency_cm-1": 97, "symmetry": "E2g", "relative_intensity": null, "raman_active": true, "kinetic_energy": "Ba 97%"}, {"frequency_cm-1": 104, "symmetry": "E1u (⊥ c)", "relative_intensity": 26, "raman_active": false, "kinetic_energy": "Ba 49%, O 28%, Ru 21%"}, {"frequency_cm-1": 108, "symmetry": "E2g", "relative_intensity": null, "raman_active": true, "kinetic_energy": "O 57%, Ba 27%, Ru 16%"}, {"frequency_cm-1": 132, "symmetry": "B2g", "relative_intensity": null, "raman_active": false, "kinetic_energy": "O 100%", "motion": "bends Ru₂O₉ groups"}, {"frequency_cm-1": 135, "symmetry": "B1g", "relative_intensity": null, "raman_active": false, "kinetic_energy": "Ru 71%, O 28%", "motion": "shifts Ru₂O₉ groups"}, {"frequency_cm-1": 155, "symmetry": "E2g", "relative_intensity": null, "raman_active": true, "kinetic_energy": "O 71%, Ru 27%", "motion": "bends Ru₂O₉ groups"}, {"frequency_cm-1": 165, "symmetry": "B2u", "relative_intensity": null, "raman_active": false, "kinetic_energy": "Ru 56%, O 22%, Ca 21%", "motion": "bends Ru₂O₉ groups"}, {"frequency_cm-1": 168, "symmetry": "A1u", "relative_intensity": null, "raman_active": false, "kinetic_energy": "O 100%", "motion": "bends Ru₂O₉ groups"}, {"frequency_cm-1": 170, "symmetry": "E1u (⊥ c)", "relative_intensity": 0, "raman_active": false, "kinetic_energy": "O 94%", "motion": "bends Ru₂O₉ groups"}, {"frequency_cm-1": 205, "symmetry": "A1g", "relative_intensity": null, "raman_active": true, "kinetic_energy": "Ru 77%, O 23%", "motion": "bends Ru₂O₉ groups"}, {"frequency_cm-1": 222, "symmetry": "E2u", "relative_intensity": null, "raman_active": false, "kinetic_energy": "O 49%, Ru 29%, Ca 21%", "motion": "bends Ru₂O₉ groups"}, {"frequency_cm-1": 237, "symmetry": "A2g", "relative_intensity": null, "raman_active": false, "kinetic_energy": "O 100%", "motion": "bends Ru₂O₉ groups"}, {"frequency_cm-1": 237, "symmetry": "E1g", "relative_intensity": null, "raman_active": true, "kinetic_energy": "Ru 66%, O 34%", "motion": "bends Ru₂O₉ groups"}, {"frequency_cm-1": 243, "symmetry": "B1u", "relative_intensity": null, "raman_active": false, "kinetic_energy": "O 100%", "motion": "bends Ru₂O₉ groups"}, {"frequency_cm-1": 278, "symmetry": "E1u (⊥ c)", "relative_intensity": 27, "raman_active": false, "kinetic_energy": "Ca 82%, O 16%"}, {"frequency_cm-1": 284, "symmetry": "A2u (∥ c)", "relative_intensity": 26, "raman_active": false, "kinetic_energy": "Ca 81%, O 18%"}, {"frequency_cm-1": 284, "symmetry": "E2u", "relative_intensity": null, "raman_active": false, "kinetic_energy": "O 81%, Ca 19%", "motion": "bends Ru₂O₉ groups"}, {"frequency_cm-1": 297, "symmetry": "E1u (⊥ c)", "relative_intensity": 0, "raman_active": false, "kinetic_energy": "O 89%", "motion": "bends Ru₂O₉ groups"}, {"frequency_cm-1": 303, "symmetry": "E2u", "relative_intensity": null, "raman_active": false, "kinetic_energy": "Ca 53%, Ru 34%"}, {"frequency_cm-1": 309, "symmetry": "B2u", "relative_intensity": null, "raman_active": false, "kinetic_energy": "Ca 61%, Ru 26%"}, {"frequency_cm-1": 319, "symmetry": "E1g", "relative_intensity": null, "raman_active": true, "kinetic_energy": "O 92%", "motion": "bends Ru₂O₉ groups"}, {"frequency_cm-1": 321, "symmetry": "E2g", "relative_intensity": null, "raman_active": true, "kinetic_energy": "O 95%", "motion": "bends Ru₂O₉ groups"}, {"frequency_cm-1": 331, "symmetry": "A2u (∥ c)", "relative_intensity": 13, "raman_active": false, "kinetic_energy": "O 63%, Ru 28%", "motion": "bends Ru₂O₉ groups"}, {"frequency_cm-1": 359, "symmetry": "A1g", "relative_intensity": null, "raman_active": true, "kinetic_energy": "O 92%", "motion": "bends Ru₂O₉ groups"}, {"frequency_cm-1": 359, "symmetry": "B1g", "relative_intensity": null, "raman_active": false, "kinetic_energy": "O 91%", "motion": "bends Ru₂O₉ groups"}, {"frequency_cm-1": 363, "symmetry": "B2u", "relative_intensity": null, "raman_active": false, "kinetic_energy": "O 83%, Ca 16%", "motion": "bends Ru₂O₉ groups"}, {"frequency_cm-1": 365, "symmetry": "E2g", "relative_intensity": null, "raman_active": true, "kinetic_energy": "O 86%", "motion": "bends Ru₂O₉ groups"}, {"frequency_cm-1": 370, "symmetry": "E1u (⊥ c)", "relative_intensity": 3, "raman_active": false, "kinetic_energy": "O 80%, Ru 16%", "motion": "bends Ru₂O₉ groups"}, {"frequency_cm-1": 416, "symmetry": "E1g", "relative_intensity": null, "raman_active": true, "kinetic_energy": "O 100%", "motion": "stretches Ru–O antisymmetrically"}, {"frequency_cm-1": 416, "symmetry": "E2u", "relative_intensity": null, "raman_active": false, "kinetic_energy": "O 100%", "motion": "stretches Ru–O antisymmetrically"}, {"frequency_cm-1": 489, "symmetry": "E2g", "relative_intensity": null, "raman_active": true, "kinetic_energy": "O 85%", "motion": "stretches Ru–O"}, {"frequency_cm-1": 489, "symmetry": "E1u (⊥ c)", "relative_intensity": 34, "raman_active": false, "kinetic_energy": "O 84%, Ru 16%", "motion": "stretches Ru–O"}, {"frequency_cm-1": 496, "symmetry": "A2u (∥ c)", "relative_intensity": 38, "raman_active": false, "kinetic_energy": "O 82%, Ru 16%", "motion": "stretches Ru–O"}, {"frequency_cm-1": 554, "symmetry": "B1g", "relative_intensity": null, "raman_active": false, "kinetic_energy": "O 86%", "motion": "stretches Ru–O"}, {"frequency_cm-1": 565, "symmetry": "A1g", "relative_intensity": null, "raman_active": true, "kinetic_energy": "O 89%", "motion": "stretches Ru–O symmetrically"}, {"frequency_cm-1": 568, "symmetry": "B2u", "relative_intensity": null, "raman_active": false, "kinetic_energy": "O 88%", "motion": "stretches Ru–O symmetrically"}, {"frequency_cm-1": 639, "symmetry": "E1g", "relative_intensity": null, "raman_active": true, "kinetic_energy": "O 93%", "motion": "stretches Ru–O antisymmetrically"}, {"frequency_cm-1": 648, "symmetry": "E2g", "relative_intensity": null, "raman_active": true, "kinetic_energy": "O 90%", "motion": "stretches Ru–O antisymmetrically"}, {"frequency_cm-1": 653, "symmetry": "E2u", "relative_intensity": null, "raman_active": false, "kinetic_energy": "O 92%", "motion": "stretches Ru–O antisymmetrically"}, {"frequency_cm-1": 662, "symmetry": "E1u (⊥ c)", "relative_intensity": 100, "raman_active": false, "kinetic_energy": "O 89%", "motion": "stretches Ru–O antisymmetrically"}, {"frequency_cm-1": 708, "symmetry": "A2u (∥ c)", "relative_intensity": 35, "raman_active": false, "kinetic_energy": "O 97%", "motion": "stretches Ru–O symmetrically"}, {"frequency_cm-1": 764, "symmetry": "B2u", "relative_intensity": null, "raman_active": false, "kinetic_energy": "O 93%", "motion": "stretches Ru–O symmetrically"}, {"frequency_cm-1": 793, "symmetry": "B1g", "relative_intensity": null, "raman_active": false, "kinetic_energy": "O 94%", "motion": "stretches Ru–O symmetrically"}, {"frequency_cm-1": 798, "symmetry": "A1g", "relative_intensity": null, "raman_active": true, "kinetic_energy": "O 95%", "motion": "stretches Ru–O symmetrically"}]}, "structure": {"cell": {"a": 5.906, "c": 14.592}, "sites": [["Ba", "2b", 0, 0, 0.25], ["Ba", "4f", "1/3", "2/3", 0.0954], ["Ca", "2a", 0, 0, 0], ["Ru", "4f", "1/3", "2/3", 0.6585], ["O", "6h", 0.5155, 0.031, 0.25], ["O", "12k", 0.1779, 0.3558, 0.5896]], "relaxed_in": "r²SCAN", "starting_structure": "a measured one from the Crystallography Open Database"}, "ground_state": {"method": "r²SCAN", "program": "dft", "energy_above_hull_meV_per_atom": 0, "magnetic_order": "antiferromagnetic"}, "notes_on_the_results": {"notes": ["The Born charges, as means over directions and each element's atoms, are 2.81 for Ba, 3.62 for Ca, 4.42 for Ru and −2.32 for O. A line's dipole needn't follow from the mean Born charges, since their principal values run from 1.71 to 3.11 for Ba and from −4.00 to −1.32 for O.", "The lowest vibration at Γ, at 22i cm⁻¹, is too near zero to tell whether the crystal would distort.", "The remaining notes are on the crystal's structure and ground state.", "Without a U, the gap in r²SCAN of a compound with moments on an open d shell can be several times too narrow.", "The ground state leaves out spin–orbit coupling, which is strong on Ru, and can change or remove the moments, and with them the order and any gap."]}, "run_times": {"this_property": ["r²SCAN finite-difference Γ-point phonons with their ground state (30 atoms, 81 k-points, spin-polarised): 23 min on 16 vCPUs (AMD EPYC).", "r²SCAN single point with Berry-phase polarisation, 15 runs (30 atoms, 147 k-points, spin-polarised): 2.7 to 17 min each on 16 vCPUs, summing to 96 min.", "HSE06 single point (30 atoms, 32 k-points, spin-polarised): 1.9 min on 16 vCPUs (AMD EPYC).", "HSE06 DFPT permittivity and Born charges with their ground state (30 atoms, 32 k-points, spin-polarised): 21 min on 32 vCPUs (AMD EPYC).", "Together these used 43 vCPU-hours."]}}